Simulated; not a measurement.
{"formula": "CoNiPt6", "space_group": "P4/mmm", "property": "Bader charges", "method": {"name": "r²SCAN, with Bader's analysis of the density", "program": "our DFT code", "known_error": "In our tests on over 100 crystals, our DFT code's and VASP's mean charges of an element differed by 0.01 e in the median, and by about 0.3 e at most, in perchlorates, where our DFT code's match a calculation with all the electrons."}, "notes": ["A Bader charge is not an oxidation state: in a salt it's usually smaller, and in an alloy it also counts how the atoms share the space.", "Our own script averages the atoms' charges, and gives any maximum of the density on a bond between two like atoms of a non-metal or metalloid to those atoms.", "Electrons between the atoms, as in an electride, count as an atom's unless the density has a maximum there.", "The values leave out spin–orbit coupling.", "The remaining notes are on the crystal's structure and ground state.", "r²SCAN puts the magnetic metals Cr, Fe and Co too low in energy beside many of their compounds, so one that has been made can seem unstable, most of all where that element is among its competing phases.", "r²SCAN can give a metal moments that are too large, or that the real one lacks, and can choose the wrong order."], "values": {"mean_charges_e": {"Co": 0.79, "Ni": 0.53, "Pt": -0.22}, "mean_basin_volumes_Å3": {"Co": 9.6, "Ni": 9.9, "Pt": 15.9}}, "structure": {"cell": {"a": 3.858, "c": 7.723}, "sites": [["Co", "1a", 0, 0, 0], ["Ni", "1b", 0, 0, 0.5], ["Pt", "1c", 0.5, 0.5, 0], ["Pt", "1d", 0.5, 0.5, 0.5], ["Pt", "4i", 0, 0.5, 0.2499]], "relaxed_in": "r²SCAN", "starting_structure": "a calculated one from the Alexandria database"}, "ground_state": {"method": "r²SCAN", "program": "our DFT code", "energy_above_hull_meV_per_atom": 7, "magnetic_order": "ferromagnetic"}, "run_times": {"this_property": ["Our DFT code, r²SCAN single point with Bader charges (8 atoms, 1,024 k-points, spin-polarised): 2.2 min on 4 vCPUs (AMD EPYC)."]}}